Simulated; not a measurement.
{"step": "H in the O vacancy + H on a nearby anion → the vacancy + H₂, in a cell of charge +2", "site": "a vacancy of O", "place": "1.0 Å into the amorphous HfO₂ from interface 1, amorphous InGaZn₄O₇ under amorphous HfO₂", "stack": "amorphous HfO₂ on amorphous InGaZn₄O₇", "series": ["the reactions of one O vacancy (at O191, a vacancy of O) in a stack of amorphous HfO₂ on amorphous InGaZn₄O₇, by the reagent", "the step H in the O vacancy + H on a nearby anion → the vacancy + H₂, in a cell of charge +2, at the O vacancy of amorphous HfO₂ in a stack of amorphous HfO₂ on amorphous InGaZn₄O₇, by its depth at interface 1, amorphous InGaZn₄O₇ under amorphous HfO₂"], "model": "The clean cell has 263 atoms and is 11.0 × 11.0 Å in the plane. It repeats 14 Å of amorphous InGaZn₄O₇ and 12 Å of amorphous HfO₂, with no vacuum. The periodic stack has 14 Å of amorphous InGaZn₄O₇ and 12 Å of amorphous HfO₂, with two abrupt interfaces and no hydrogen. Both glasses were melted and quenched together, with walls to keep their cations from mixing, on the learned potential NEP89, and then annealed on the learned potential PET-MAD, while a restraint kept the layers from polarising along the normal. This one was chosen from 10 that r²SCAN relaxed, by their energies, gaps, built-in fields and odd coordinations. r²SCAN aged it by keeping whichever of 560 local disturbances lowered it, and relaxed its atoms and its period at a fixed area. It is one model of many possible local structures.", "method": "Plane-wave PAW DFT in our DFT code, with waves that fade out about a cutoff of 510 eV and end at 561, the one k-point (¼, ¼, ¼) and 0.01 eV of Gaussian smearing. A model of springs sketched routes for this step, with its possible partners and the sides from which they meet. A learned potential followed those, and proposed 4 routes. The meta-GGA r²SCAN took a single point at each one's top, and relaxed the ends of the lowest 1, with all atoms free in a fixed lattice. It ran a climbing-image nudged elastic band of five inner images on 1 of them. The screened hybrid HSE06 then relaxed that route's ends and band again. The values in the double range-separated hybrid HISS are single points on HSE06's structures. A charge's periodic images are removed by this study's own solution of Komsa and Pasquarello's model for layered dielectrics. A band edge is the bulk's in the same functional, lined up by the potential in its layer. Every functional's start, top and end were solved with a search for lower electronic states. This is one step at one site of one model, and another mechanism can be lower. The energies have no vibrations, tunnelling or temperature.", "known_errors": "Against 10 measured activation energies of H₂'s reaction with dangling bonds and of the H's loss, with zero-point terms, HSE06 was 0.35 eV off on average (16% of their size). That missed our marks, but beat predicting no change between like cases. The others' mean misses were: HISS 0.36 eV (17%), r²SCAN 0.39 eV (18%). At the Si and Ge of a channel, its barriers counted from H₂ in the gas were on average 0.33 eV too low (21%), and its energies to free an H atom 0.48 eV too high (18%). Some of the measured barriers count from H₂ dissolved in the oxide, which could move that first error by 0.1 eV (6%) either way. Those are all in Si, SiGe, SiC or SiO₂, and no other material's, passivant's or step's energy was checked. In 162 cases drawn at random, a wider search from another seed found a top over 0.1 eV lower in r²SCAN for 11, by up to 1.05 eV (65% of its barrier). In 124 cases, VASP's r²SCAN barrier on the same structures differed by 0.01 eV on average (0.9%).", "notes": ["In HSE06 the program warned that an end may lie above its minimum, which would make the barrier from it too low."], "conventions": "The reaction energy is the end's less the start's. Each is this route's own local minimum, with the reactants or the products side by side, and their lowest form can lie well under it. Atoms keep their numbers in the clean stack, but for added ones and the site's own H, which follow those, and z runs across the layers. Each near atom is given in one periodic image, so a bond may cross the cell's edge. An IAO charge is an atom's charge in our DFT code's intrinsic atomic orbitals. This thin cell's gap is wider than the bulk's, so it can hold a carrier on atoms that it would leave in a thick layer.", "bonds_in_HSE06": {"broken": ["Zn24–O68", "Zn26–O129", "Zn29–H264", "Hf167–H264", "O241–H265"], "formed": ["Zn24–O78", "Zn26–O256", "Zn29–O129", "Zn64–O97", "H264–H265"]}, "barrier_eV": {"HSE06": 0.4, "HISS": 0.52, "r²SCAN": 0.31}, "reverse_barrier_eV": {"HSE06": 0.13, "HISS": 0.17, "r²SCAN": 0.13}, "reaction_energy_eV": {"HSE06": 0.26, "HISS": 0.34, "r²SCAN": 0.19}, "agreement_of_the_functionals": {"spread_of_the_barrier": "0.21 eV, or 53% of HSE06's barrier", "all_give_the_reaction_energy_one_sign": true}, "paths": {"HSE06": {"distance_along_it_angstrom": [0.0, 0.56, 1.22, 1.81, 2.24, 2.73, 3.39], "uncorrected_energy_eV": [0.0, 0.01, 0.04, 0.01, 0.02, 0.42, 0.28], "lengths_angstrom": {"Zn24–O68": [2.26, 2.69, 2.66, 2.75, 2.83, 2.86, 2.91], "Zn24–O78": [2.58, 2.2, 2.2, 2.12, 2.09, 2.07, 2.06], "Zn26–O129": [2.06, 2.11, 2.21, 2.85, 3.06, 3.11, 3.16], "Zn26–O256": [2.86, 2.81, 2.79, 2.37, 2.21, 2.21, 2.2], "Zn29–O129": [2.91, 2.88, 2.83, 2.3, 2.17, 2.11, 2.08], "Zn29–H264": [1.55, 1.55, 1.56, 1.6, 1.62, 1.78, 2.04], "Zn64–O97": [2.59, 2.46, 2.45, 2.38, 2.28, 2.27, 2.23], "Hf150–H264": [3.14, 3.04, 3.15, 3.19, 3.11, 3.05, 2.78], "Hf167–H264": [2.23, 2.37, 2.92, 3.0, 3.03, 2.92, 2.98], "O241–H265": [0.97, 0.98, 0.99, 1.0, 1.01, 1.42, 1.98], "H264–H265": [1.48, 1.38, 1.28, 1.29, 1.26, 0.87, 0.76]}}, "r²SCAN": {"distance_along_it_angstrom": [0.0, 0.5, 1.03, 1.61, 1.96, 2.49, 3.17], "uncorrected_energy_eV": [0.0, 0.02, 0.04, 0.03, 0.01, 0.33, 0.2], "lengths_angstrom": {"Zn24–O68": [2.21, 2.45, 2.55, 2.68, 2.78, 2.81, 2.87], "Zn24–O78": [2.62, 2.34, 2.25, 2.15, 2.1, 2.08, 2.07], "Zn26–O129": [2.06, 2.11, 2.21, 2.81, 3.06, 3.1, 3.16], "Zn26–O256": [2.87, 2.84, 2.81, 2.41, 2.23, 2.22, 2.22], "Zn29–O129": [2.91, 2.86, 2.8, 2.31, 2.17, 2.12, 2.08], "Zn29–H264": [1.54, 1.54, 1.56, 1.59, 1.61, 1.76, 2.05], "Zn64–O97": [2.6, 2.53, 2.47, 2.39, 2.3, 2.29, 2.24], "Hf150–H264": [3.11, 3.02, 3.1, 3.17, 3.16, 3.08, 2.78], "Hf167–H264": [2.24, 2.44, 2.86, 2.98, 3.04, 2.91, 2.98], "O241–H265": [0.98, 0.99, 1.01, 1.01, 1.01, 1.41, 1.99], "H264–H265": [1.47, 1.34, 1.27, 1.28, 1.26, 0.87, 0.76]}}}, "hydrogen's_vibrations_in_r²SCAN": {"moving_atoms_with_all_others_held": ["H264", "H265"], "harmonic_modes_per_cm": {"start": [590, 677, 779, 961, 1963, 3304], "top": ["167i", 680, 870, 1195, 1351, 2509], "end": [463, 598, 639, 703, 834, 4035]}, "zero_point_energy_to_add_eV": {"barrier": {"H": -0.104, "D": -0.073}, "reverse_barrier": {"H": -0.041, "D": -0.029}, "reaction_energy": {"H": -0.062, "D": -0.044}}}, "rates": {"about": "Estimates as (kT/h) exp(−barrier/kT), with any zero-point term above, and with no entropy or tunnelling. They are for atoms that already lie as at that end, so the supply of a reactant isn't in them. A barrier under 0.15 eV has none, nor has a path with no top between its ends, or an end that is held or that lies over a dip. The isotope ratio is from the harmonic partition functions of the modes above. An error of 0.1 eV is a factor of 18 at 125 °C, and of 6 at 400 °C.", "forward at 125 °C": {"log10_per_second": {"HSE06": 9.2, "HISS": 7.7, "r²SCAN": 10.3}, "spread_in_decades": 2.6, "rate_over_that_with_D_for_every_moving_H": 2.8}, "forward at 400 °C": {"log10_per_second": {"HSE06": 10.9, "HISS": 10.0, "r²SCAN": 11.6}, "spread_in_decades": 1.6, "rate_over_that_with_D_for_every_moving_H": 2.0}}, "electrons_in_HSE06": {"gap of amorphous InGaZn₄O₇, eV": 2.47, "start": {"iao_charges": {"H264": -0.46, "H265": 0.34, "Zn29": 1.41, "Hf167": 1.47, "Hf150": 1.54, "O241": -0.83}}, "top": {"iao_charges": {"H264": -0.24, "H265": 0.15, "Zn29": 1.48, "Hf167": 1.48, "Hf150": 1.54, "O241": -0.89}, "localised orbitals over the valence edge of amorphous InGaZn₄O₇": [{"eV": -0.15, "spin": "both", "filling": 1.0, "largest_shares": {"O241": 0.12, "O210": 0.07, "O117": 0.07, "H264": 0.05}}]}, "end": {"iao_charges": {"H264": 0.0, "H265": 0.0, "Zn29": 1.49, "Hf167": 1.48, "Hf150": 1.53, "O241": -0.95}}}, "ends_in_HSE06": {"start": [{"atom": "H264", "bonds_angstrom": {"Zn29": 1.551, "Hf167": 2.228}, "bond_angles_degrees": [126.6]}, {"atom": "H265", "bonds_angstrom": {"O241": 0.973}}, {"atom": "Zn29", "bonds_angstrom": {"H264": 1.551, "O68": 1.925, "O116": 2.036, "O243": 2.11}, "bond_angles_degrees": [88.1, 98.4, 100.9, 103.7, 108.6, 143.4]}, {"atom": "Hf167", "bonds_angstrom": {"O80": 1.984, "O192": 2.026, "O129": 2.108, "O199": 2.118, "O117": 2.148, "H264": 2.228, "O241": 2.236}}, {"atom": "Hf150", "bonds_angstrom": {"O80": 1.879, "O195": 2.03, "O239": 2.087, "O245": 2.153, "O243": 2.29, "O196": 2.461}}, {"atom": "O241", "bonds_angstrom": {"H265": 0.973, "Hf167": 2.236, "Hf169": 2.245, "Zn32": 2.286}, "bond_angles_degrees": [86.5, 91.1, 96.9, 111.3, 133.9, 142.2]}], "end": [{"atom": "H264", "bonds_angstrom": {"H265": 0.764}}, {"atom": "H265", "bonds_angstrom": {"H264": 0.764}}, {"atom": "Zn29", "bonds_angstrom": {"O68": 1.931, "O129": 2.077, "O116": 2.16, "O243": 2.188}, "bond_angles_degrees": [80.3, 93.7, 100.2, 101.1, 103.4, 163.8]}, {"atom": "Hf167", "bonds_angstrom": {"O80": 2.0, "O192": 2.063, "O129": 2.099, "O117": 2.115, "O199": 2.118, "O241": 2.129}}, {"atom": "Hf150", "bonds_angstrom": {"O80": 1.879, "O195": 2.025, "O239": 2.086, "O245": 2.13, "O243": 2.336, "O196": 2.43}}, {"atom": "O241", "bonds_angstrom": {"Zn32": 2.124, "Hf167": 2.129, "Hf169": 2.146}, "bond_angles_degrees": [95.7, 108.1, 141.8]}]}, "near_atoms_in_HSE06_angstrom": {"start": {"H265": [0.07, 0.84, -0.19], "H264": [-0.62, -0.47, -0.03], "O241": [0.04, 1.63, 0.38], "Zn29": [-1.0, -1.58, -1.04], "Hf167": [-2.01, 0.95, 0.97], "O91": [1.94, 0.59, -1.22], "Zn46": [1.94, -1.42, -0.71], "Hf169": [2.21, 1.38, 0.91], "Ga9": [0.74, 1.5, -2.32], "O234": [1.09, 0.2, 2.45], "O80": [-1.86, -0.66, 2.12], "O129": [-3.07, 0.46, -0.78], "O122": [-0.78, 0.63, -2.88], "O225": [2.73, -0.62, 0.9], "O116": [0.67, -2.65, -1.49], "O245": [0.62, -2.78, 1.39], "O243": [-1.61, -3.18, 0.18], "Hf150": [-1.29, -2.44, 2.32], "O92": [0.26, 3.23, -1.86], "O199": [-1.57, 2.07, 2.72], "O117": [-2.19, 3.03, 0.44], "Zn32": [-0.48, 3.82, 0.02], "O185": [1.5, 2.77, 2.33], "O68": [-2.1, -1.96, -2.57], "O239": [0.16, -2.17, 3.8], "O192": [-3.9, 1.4, 1.54], "Zn24": [-3.93, -1.16, -1.53], "O256": [4.07, 1.83, 1.56], "Zn36": [-1.76, -3.9, -2.34], "O195": [-3.0, -3.52, 2.24], "O78": [4.98, 0.13, -0.73], "Zn26": [-4.77, 1.51, -0.27], "O196": [-2.33, -2.65, 4.54], "O97": [-0.38, -4.5, -3.63], "Zn64": [1.25, 5.01, -4.99]}, "top, those over 0.1 Å from the start": {"H265": [0.0, 0.0, 0.0], "H264": [-0.01, -0.87, -0.01], "O241": [-0.01, 1.4, 0.22], "Zn29": [-1.2, -1.4, -1.22], "Hf167": [-2.0, 1.05, 0.93], "O91": [2.08, 0.57, -1.24], "Hf169": [2.09, 1.37, 0.86], "Ga9": [0.7, 1.42, -2.16], "O80": [-1.71, -0.59, 2.03], "O129": [-2.67, 0.03, -0.76], "O122": [-0.75, 0.42, -2.72], "O243": [-1.6, -3.08, 0.15], "O68": [-2.0, -2.14, -2.81], "O192": [-3.95, 1.38, 1.44], "Zn24": [-4.22, -1.02, -1.39], "O256": [4.1, 1.78, 1.4], "Zn36": [-1.69, -3.98, -2.4], "O78": [5.11, 0.05, -0.78], "Zn26": [-5.22, 1.65, -0.02], "O97": [-0.24, -4.64, -3.69], "Zn64": [1.19, 5.07, -4.88]}, "end, those over 0.1 Å from the start": {"H265": [0.02, -0.36, 0.01], "H264": [0.02, -1.07, 0.3], "Zn29": [-1.23, -1.45, -1.27], "Hf167": [-1.96, 1.06, 0.93], "O91": [2.05, 0.58, -1.24], "Hf169": [2.06, 1.37, 0.86], "Ga9": [0.71, 1.42, -2.2], "O80": [-1.71, -0.59, 2.04], "O129": [-2.63, 0.0, -0.75], "O122": [-0.74, 0.37, -2.69], "O243": [-1.62, -3.07, 0.14], "Zn32": [-0.41, 3.66, 0.08], "O68": [-2.03, -2.18, -2.87], "O192": [-3.94, 1.36, 1.44], "Zn24": [-4.23, -1.0, -1.38], "O256": [4.1, 1.78, 1.39], "Zn36": [-1.71, -4.01, -2.43], "O78": [5.11, 0.07, -0.78], "Zn26": [-5.21, 1.66, -0.01], "O97": [-0.22, -4.63, -3.7], "Zn64": [1.18, 5.08, -4.86]}}, "run_times": ["r²SCAN relaxation in our DFT code (263 atoms): 108 s on 16 vCPUs (AMD EPYC).", "r²SCAN single point with a search for lower states in our DFT code, 4 runs (263 to 264 atoms): 173 to 267 s each on 32 vCPUs (AMD EPYC, Intel Xeon).", "sketches of the reaction's routes from a model of springs: 6 s on 2 vCPUs (AMD EPYC).", "searches for saddles and their ends with a learned potential, and not DFT (264 atoms): 75 s on one shared H100.", "r²SCAN single point in our DFT code, 4 runs (264 atoms): 68 to 204 s each on 16 vCPUs (AMD EPYC, Intel Xeon).", "r²SCAN relaxation of a reaction's end in our DFT code, 2 runs (264 atoms): 327 to 451 s each on 16 vCPUs (Intel Xeon).", "r²SCAN elastic band in our DFT code (264 atoms): 837 s on 32 vCPUs (AMD EPYC).", "HSE06 relaxation in our DFT code (263 atoms): 42 s on one H200.", "HSE06 single point with a search for lower states in our DFT code (263 atoms): 1,211 s on 32 vCPUs (AMD EPYC).", "HSE06 relaxation of a reaction's end in our DFT code, 2 runs (264 atoms): 21 to 26 s each on one H200.", "HSE06 elastic band in our DFT code (264 atoms): 170 s on one H200.", "HSE06 single point with a search for lower states in our DFT code, 3 runs (264 atoms): 61 to 66 s each on one H200.", "HISS single point with a search for lower states in our DFT code, 3 runs (264 atoms): 78 to 109 s each on one H200.", "HISS single point with a search for lower states in our DFT code (263 atoms): 1,617 s on 32 vCPUs (AMD EPYC).", "r²SCAN displacements of hydrogen in our DFT code, 3 runs (264 atoms): 561 to 796 s each on 16 vCPUs (AMD EPYC, Intel Xeon)."]}